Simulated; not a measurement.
{"series": "Wet etching by HF, with 3 further water molecules: M(NH₂)₂(NH₃)–NHM(NH₂)₂(NH₃)", "what_changes": "the element M", "about": "These values are gathered from the members' own records, and the series may have further members that aren't given here. A pair of members is compared in the methods that have both. The methods disagree on it if two put it in opposite orders, each by more than any stated margin, and it's otherwise too close to tell if one is within that margin. Signs are counted likewise. A percentage is null where the mean size is within the margin. Agreement between methods doesn't show that they're right.", "quantities": [{"quantity": "the free-energy barrier at 25 °C, in kJ/mol, as the largest rise from the separate reactants, their complex or an intermediate", "methods_and_checks": ["Each cluster is a free molecule, whose name gives the bond that breaks after a dash, or as atoms 1 and 2 of its SMILES, and one step's rate isn't a film's etch rate. The functionals' values are def2-TZVPD single points by PySCF 2.15.1, in SMD water unless another continuum is named, on B3LYP-D4's structures, which a learned potential proposed, and with B3LYP-D4's vibrations. Any CCSD(T) is Psi4 1.11's DLPNO, with MP2's correction to the basis limit and ωB97M-V's solvation. The separate reactants are the cluster alone, and the etchant with its waters, each at 1 mol/L but for water, which is pure. Every method's barrier is along the path whose top is the lowest found by ωB97M-V, though it may start from a minimum beside that path, and every method's highest free energy is on that same path, which needn't be the lowest by the other methods. These calculations missed their check against measurements. ωB97M-V's barriers are 13 kJ/mol (17%) off on average for molecules in water, and order 49 of 53 clearly different pairs rightly, but its differences are about as far off as the measured ones are large. Against films' etch rates it's 27 kJ/mol (30%) off for Si, Ge and their compounds, and 44 (54%) too low for metals' oxides. It orders only 24 of 35 clear pairs of films rightly, and wrongly makes nitride faster than silica in dilute HF, and Ge slower than Si in H₂O₂.", "A metal starts with at most four neighbours here, fewer than it has in many solids, and so may react far more easily than its film. Its levels include its uptake of water, which is taken to be fast, so they aren't like for like with a nonmetal's. It can take up only the case's own few waters, which it shares with any second metal, so it may still have too few."], "members": [{"member": "Al(NH₂)₂(NH₃)–NHAl(NH₂)₂(NH₃)", "note": "Binding first. The cluster's form has NH₂(Al) and NH₂(Al)(Al) in place of the named form's NH(Al)(Al) and NH₃(Al), since none was found that is clearly lower by ωB97M-V.", "ωB97M-V": 45.7, "PBE0-D3(BJ)": 50.7, "r²SCAN-D4": 46.4, "LC-ωPBE-D3(BJ)": 49.8, "ωB97M-V in C-PCM": 52.5}, {"member": "Ga(NH₂)₂(NH₃)–NHGa(NH₂)₂(NH₃)", "note": "Binding first. The cluster's form has NH₂(Ga) and NH₂(Ga)(Ga) in place of the named form's NH(Ga)(Ga) and NH₃(Ga), since none was found that is clearly lower by ωB97M-V.", "ωB97M-V": 59.1, "PBE0-D3(BJ)": 70.9, "r²SCAN-D4": 61.3, "LC-ωPBE-D3(BJ)": 70.5, "ωB97M-V in C-PCM": 65.6}, {"member": "In(NH₂)₂(NH₃)–NHIn(NH₂)₂(NH₃)", "note": "Binding first. The cluster's form has NH₂(In) and NH₂(In)(In) in place of the named form's NH(In)(In) and NH₃(In), since none was found that is clearly lower by ωB97M-V.", "ωB97M-V": 52.9, "PBE0-D3(BJ)": 52.7, "r²SCAN-D4": 53.7, "LC-ωPBE-D3(BJ)": 52.4, "ωB97M-V in C-PCM": 46.6}], "agreement": {"margin": 4.0, "all methods": {"on_each_member's_sign": {"agree": 3, "disagree": 0}, "on_each_pair's_order": {"agree": 2, "disagree": 1}}, "PBE0-D3(BJ) against ωB97M-V": {"on_each_member's_sign": {"agree": 3, "disagree": 0}, "on_each_pair's_order": {"agree": 2, "disagree": 0, "too_close_to_tell": 1}, "mean_difference": 5.53, "mean_absolute_difference_as_percent_of_the_mean_size": 10.8, "mean_absolute_difference_in_changes_between_members_as_percent_of_their_mean_size": 89.6}, "r²SCAN-D4 against ωB97M-V": {"on_each_member's_sign": {"agree": 3, "disagree": 0}, "on_each_pair's_order": {"agree": 3, "disagree": 0}, "mean_difference": 1.23, "mean_absolute_difference_as_percent_of_the_mean_size": 2.3, "mean_absolute_difference_in_changes_between_members_as_percent_of_their_mean_size": 11.2}, "LC-ωPBE-D3(BJ) against ωB97M-V": {"on_each_member's_sign": {"agree": 3, "disagree": 0}, "on_each_pair's_order": {"agree": 2, "disagree": 0, "too_close_to_tell": 1}, "mean_difference": 5.0, "mean_absolute_difference_as_percent_of_the_mean_size": 10.1, "mean_absolute_difference_in_changes_between_members_as_percent_of_their_mean_size": 88.8}, "ωB97M-V in C-PCM against ωB97M-V": {"on_each_member's_sign": {"agree": 3, "disagree": 0}, "on_each_pair's_order": {"agree": 2, "disagree": 1}, "mean_difference": 2.33, "mean_absolute_difference_as_percent_of_the_mean_size": 12.4, "mean_absolute_difference_in_changes_between_members_as_percent_of_their_mean_size": 97.8}}}, {"quantity": "the path's highest free energy above the separate reactants at 25 °C, in kJ/mol", "methods_and_checks": ["Each cluster is a free molecule, whose name gives the bond that breaks after a dash, or as atoms 1 and 2 of its SMILES, and one step's rate isn't a film's etch rate. The functionals' values are def2-TZVPD single points by PySCF 2.15.1, in SMD water unless another continuum is named, on B3LYP-D4's structures, which a learned potential proposed, and with B3LYP-D4's vibrations. Any CCSD(T) is Psi4 1.11's DLPNO, with MP2's correction to the basis limit and ωB97M-V's solvation. The separate reactants are the cluster alone, and the etchant with its waters, each at 1 mol/L but for water, which is pure. Every method's barrier is along the path whose top is the lowest found by ωB97M-V, though it may start from a minimum beside that path, and every method's highest free energy is on that same path, which needn't be the lowest by the other methods. These calculations missed their check against measurements. ωB97M-V's barriers are 13 kJ/mol (17%) off on average for molecules in water, and order 49 of 53 clearly different pairs rightly, but its differences are about as far off as the measured ones are large. Against films' etch rates it's 27 kJ/mol (30%) off for Si, Ge and their compounds, and 44 (54%) too low for metals' oxides. It orders only 24 of 35 clear pairs of films rightly, and wrongly makes nitride faster than silica in dilute HF, and Ge slower than Si in H₂O₂.", "A metal starts with at most four neighbours here, fewer than it has in many solids, and so may react far more easily than its film. Its levels include its uptake of water, which is taken to be fast, so they aren't like for like with a nonmetal's. It can take up only the case's own few waters, which it shares with any second metal, so it may still have too few."], "members": [{"member": "Al(NH₂)₂(NH₃)–NHAl(NH₂)₂(NH₃)", "ωB97M-V": -218.2, "PBE0-D3(BJ)": -198.5, "r²SCAN-D4": -220.2, "LC-ωPBE-D3(BJ)": -218.5, "ωB97M-V in C-PCM": -186.8}, {"member": "Ga(NH₂)₂(NH₃)–NHGa(NH₂)₂(NH₃)", "ωB97M-V": -113.0, "PBE0-D3(BJ)": -86.8, "r²SCAN-D4": -119.5, "LC-ωPBE-D3(BJ)": -97.0, "ωB97M-V in C-PCM": -84.0}, {"member": "In(NH₂)₂(NH₃)–NHIn(NH₂)₂(NH₃)", "ωB97M-V": -189.7, "PBE0-D3(BJ)": -168.4, "r²SCAN-D4": -200.8, "LC-ωPBE-D3(BJ)": -192.4, "ωB97M-V in C-PCM": -170.9}], "agreement": {"margin": 4.0, "all methods": {"on_each_member's_sign": {"agree": 3, "disagree": 0}, "on_each_pair's_order": {"agree": 3, "disagree": 0}}, "PBE0-D3(BJ) against ωB97M-V": {"on_each_member's_sign": {"agree": 3, "disagree": 0}, "on_each_pair's_order": {"agree": 3, "disagree": 0}, "mean_difference": 22.4, "mean_absolute_difference_as_percent_of_the_mean_size": 12.9, "mean_absolute_difference_in_changes_between_members_as_percent_of_their_mean_size": 6.2}, "r²SCAN-D4 against ωB97M-V": {"on_each_member's_sign": {"agree": 3, "disagree": 0}, "on_each_pair's_order": {"agree": 3, "disagree": 0}, "mean_difference": -6.53, "mean_absolute_difference_as_percent_of_the_mean_size": 3.8, "mean_absolute_difference_in_changes_between_members_as_percent_of_their_mean_size": 8.7}, "LC-ωPBE-D3(BJ) against ωB97M-V": {"on_each_member's_sign": {"agree": 3, "disagree": 0}, "on_each_pair's_order": {"agree": 3, "disagree": 0}, "mean_difference": 4.33, "mean_absolute_difference_as_percent_of_the_mean_size": 3.6, "mean_absolute_difference_in_changes_between_members_as_percent_of_their_mean_size": 17.8}, "ωB97M-V in C-PCM against ωB97M-V": {"on_each_member's_sign": {"agree": 3, "disagree": 0}, "on_each_pair's_order": {"agree": 3, "disagree": 0}, "mean_difference": 26.4, "mean_absolute_difference_as_percent_of_the_mean_size": 15.2, "mean_absolute_difference_in_changes_between_members_as_percent_of_their_mean_size": 12.0}}}, {"quantity": "the free energy of the whole reaction with the neutral reagent, between separate molecules with no explicit water at 25 °C, in kJ/mol", "methods_and_checks": ["Each cluster is a free molecule, whose name gives the bond that breaks after a dash, or as atoms 1 and 2 of its SMILES, and one step's rate isn't a film's etch rate. The functionals' values are def2-TZVPD single points by PySCF 2.15.1, in SMD water unless another continuum is named, on B3LYP-D4's structures, which a learned potential proposed, and with B3LYP-D4's vibrations. Any CCSD(T) is Psi4 1.11's DLPNO, with MP2's correction to the basis limit and ωB97M-V's solvation. The separate reactants are the cluster alone, and the etchant with its waters, each at 1 mol/L but for water, which is pure.", "Against eight measured equilibria, ωB97M-V's net reactions are 28 kJ/mol (109%) too favourable for the four in which HF replaces a borate's OH, and 6 (47%) off on average for the rest.", "Against the NBS tables (Wagman et al., J. Phys. Chem. Ref. Data 11, Suppl. 2, 1982), ωB97M-V in SMD hydrates a lone HF 14 kJ/mol (43%) too weakly, and a water 4 kJ/mol (16%) too strongly, which by itself makes the side with HF too high."], "members": [{"member": "Al(NH₂)₂(NH₃)–NHAl(NH₂)₂(NH₃)", "note": "The form of [NH2][Al]([NH2])(<-[NH3])[NH][Al]([NH2])([NH2])<-[NH3] that is used has NH₂(Al) and NH₂(Al)(Al) in place of the named form's NH(Al)(Al) and NH₃(Al), since none was found that is clearly lower by ωB97M-V.", "ωB97M-V": -115.7, "PBE0-D3(BJ)": -105.7, "r²SCAN-D4": -115.0, "LC-ωPBE-D3(BJ)": -110.7, "CCSD(T)": -118.2, "ωB97M-V in C-PCM": -116.4}, {"member": "Ga(NH₂)₂(NH₃)–NHGa(NH₂)₂(NH₃)", "note": "The form of [NH2][Ga]([NH2])(<-[NH3])[NH][Ga]([NH2])([NH2])<-[NH3] that is used has NH₂(Ga) and NH₂(Ga)(Ga) in place of the named form's NH(Ga)(Ga) and NH₃(Ga), since none was found that is clearly lower by ωB97M-V.", "ωB97M-V": -75.5, "PBE0-D3(BJ)": -66.3, "r²SCAN-D4": -74.8, "LC-ωPBE-D3(BJ)": -71.4, "CCSD(T)": -70.9, "ωB97M-V in C-PCM": -75.9}, {"member": "In(NH₂)₂(NH₃)–NHIn(NH₂)₂(NH₃)", "note": "The form of [NH2][In]([NH2])(<-[NH3])[NH][In]([NH2])([NH2])<-[NH3] that is used has NH₂(In) and NH₂(In)(In) in place of the named form's NH(In)(In) and NH₃(In), since none was found that is clearly lower by ωB97M-V.", "ωB97M-V": -76.1, "PBE0-D3(BJ)": -68.1, "r²SCAN-D4": -78.6, "LC-ωPBE-D3(BJ)": -74.6, "CCSD(T)": -69.7, "ωB97M-V in C-PCM": -74.2}], "agreement": {"margin": 4.0, "all methods": {"on_each_member's_sign": {"agree": 3, "disagree": 0}, "on_each_pair's_order": {"agree": 2, "disagree": 0, "too_close_to_tell": 1}}, "PBE0-D3(BJ) against ωB97M-V": {"on_each_member's_sign": {"agree": 3, "disagree": 0}, "on_each_pair's_order": {"agree": 2, "disagree": 0, "too_close_to_tell": 1}, "mean_difference": 9.07, "mean_absolute_difference_as_percent_of_the_mean_size": 10.2, "mean_absolute_difference_in_changes_between_members_as_percent_of_their_mean_size": 5.0}, "r²SCAN-D4 against ωB97M-V": {"on_each_member's_sign": {"agree": 3, "disagree": 0}, "on_each_pair's_order": {"agree": 2, "disagree": 0, "too_close_to_tell": 1}, "mean_difference": -0.367, "mean_absolute_difference_as_percent_of_the_mean_size": 1.5, "mean_absolute_difference_in_changes_between_members_as_percent_of_their_mean_size": 8.0}, "LC-ωPBE-D3(BJ) against ωB97M-V": {"on_each_member's_sign": {"agree": 3, "disagree": 0}, "on_each_pair's_order": {"agree": 2, "disagree": 0, "too_close_to_tell": 1}, "mean_difference": 3.53, "mean_absolute_difference_as_percent_of_the_mean_size": 4.0, "mean_absolute_difference_in_changes_between_members_as_percent_of_their_mean_size": 8.7}, "CCSD(T) against ωB97M-V": {"on_each_member's_sign": {"agree": 3, "disagree": 0}, "on_each_pair's_order": {"agree": 2, "disagree": 0, "too_close_to_tell": 1}, "mean_difference": 2.83, "mean_absolute_difference_as_percent_of_the_mean_size": 5.1, "mean_absolute_difference_in_changes_between_members_as_percent_of_their_mean_size": 22.1}, "ωB97M-V in C-PCM against ωB97M-V": {"on_each_member's_sign": {"agree": 3, "disagree": 0}, "on_each_pair's_order": {"agree": 2, "disagree": 0, "too_close_to_tell": 1}, "mean_difference": 0.267, "mean_absolute_difference_as_percent_of_the_mean_size": 1.1, "mean_absolute_difference_in_changes_between_members_as_percent_of_their_mean_size": 6.5}}}]}